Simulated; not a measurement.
{"formula": "Ti6VNi5", "space_group": "P2/m", "property": "relaxed structure and formation energy", "method": {"name": "r²SCAN", "program": "dft", "known_error": "On magnetic metals in our tests, it missed measured formation enthalpies by 0.08 eV per atom and volumes by 2% on average. Its competing phases and elements may have used any of our builds. Put on one zero, their energies agreed within 0.13 meV per atom in nine of ten, but about one magnetic run in fifty ended in another state."}, "notes": ["A learned potential took the relaxation's first steps, and DFT finished it. No distortion of lower symmetry was looked for, except any that an order of spins or orbitals brings, so the crystal may be unstable against one.", "The hull is built from a list of measured and predicted phases of these elements, in the same method. Most of those were relaxed by a learned potential and then loosely by DFT, which in a few left the potential's cell as it was.", "In our tests the cohesive energies of 22 transition metals missed by 0.4 eV per atom on average, and a compound carries its elements' errors in proportion.", "The states at the Fermi level are averaged over about 0.1 eV.", "A label such as Ti1 counts that element's sites, in the structure's order.", "The formation energy is relative to ω-Ti (lower in r²SCAN than its usual form), bcc V and ferromagnetic fcc Ni.", "Our list of phases has no other structure of this formula, so none was compared.", "A non-collinear magnetic order, of which none was calculated, may be lower.", "r²SCAN can give a metal moments that are too large, or that the real one lacks, and can choose the wrong order."], "values": {"formation_energy_eV_per_atom": -0.29, "energy_above_hull_meV_per_atom": 49, "cohesive_energy_eV_per_atom": 4.96, "band_gap_eV": 0.0, "states_at_fermi_level_per_eV_per_atom": 0.81, "unenhanced_sommerfeld_coefficient_mJ_per_K2_per_mol_of_atoms": 1.91, "density_g_per_cm3": 6.37, "volume_Å3_per_atom": 13.72, "magnetic_order": "ferrimagnetic", "kind_of_order_is_decided_in_this_method": true, "net_moment_μB_per_formula_unit": 0.54, "dimensions_of_bonding": 3, "is_polar": false, "nearest_neighbours_Å": {"Ti–Ni": 2.49, "Ti–V": 2.66}, "neighbours": {"Ti1": "6 Ni (2 at 2.49, 2 at 2.51 and 2 at 2.62 Å), 2 V at 2.66 Å and 6 Ti at 2.90 to 3.13 Å", "Ti2": "7 Ni at 2.53 to 2.76 Å, 6 Ti (1 at 2.64 and 5 at 2.96 to 3.23 Å) and 1 V at 2.66 Å", "V": "8 Ti at 2.66 Å and 6 Ni (2 at 2.90, 2 at 2.98 and 2 at 3.01 Å)", "Ni1": "8 Ti (4 at 2.62 and 4 at 2.65 Å), 4 Ni (2 at 2.91 and 2 at 3.04 Å) and 2 V at 2.98 Å", "Ni2": "8 Ti at 2.51 to 2.75 Å, 3 Ni (1 at 2.83 and 2 at 2.98 Å) and 2 V at 2.90 and 3.01 Å", "Ni3": "8 Ti at 2.49 to 2.76 Å and 5 Ni at 2.75 to 3.04 Å"}, "lowest_mixture_of_other_formulas": [{"formula": "TiNi", "space_group": "Cmcm", "share_of_atoms": 0.667, "formation_energy_eV_per_atom": -0.4, "structure_is_from": "the Materials Project"}, {"formula": "Ti2V2Ni", "space_group": "I4/mmm", "share_of_atoms": 0.208, "formation_energy_eV_per_atom": -0.177, "structure_is_from": "Alexandria"}, {"formula": "Ti2Ni", "space_group": "Fd-3m", "share_of_atoms": 0.125, "formation_energy_eV_per_atom": -0.28, "structure_is_from": "the Materials Project"}], "energy_above_that_mixture_meV_per_atom": 49}, "structure": {"cell": {"a": 4.358, "b": 5.952, "c": 6.57, "beta": 104.93}, "sites": [["Ti", "2i", 0, 0.2564, 0], ["Ti", "4o", 0.3548, 0.2513, 0.6531], ["V", "1d", 0.5, 0, 0], ["Ni", "1e", 0.5, 0.5, 0], ["Ni", "2m", 0.1048, 0, 0.3135], ["Ni", "2n", 0.1026, 0.5, 0.3188]], "relaxed_in": "r²SCAN", "before_relaxation": {"source": "a calculated one from the Alexandria database", "space_group": "P2/m", "cell": {"a": 4.387, "b": 5.918, "c": 6.647, "beta": 106.17}, "sites": [["Ti", "2i", 0, 0.2513, 0], ["Ti", "4o", 0.3528, 0.2481, 0.6645], ["V", "1d", 0.5, 0, 0], ["Ni", "1e", 0.5, 0.5, 0], ["Ni", "2m", 0.1219, 0, 0.3243], ["Ni", "2n", 0.1232, 0.5, 0.3292]]}}, "run_times": {"relaxation_and_ground_state": ["The learned potential PET-OMat, first guess at the structure, which DFT may not use (12 atoms): 7 s on 4 vCPUs (Intel Xeon).", "r²SCAN single point (12 atoms, 60 k-points, spin-polarised): 5.0 min on 4 vCPUs (Intel Xeon).", "r²SCAN relaxation, 5 runs: from 16 s (12 atoms, 270 k-points, 7 steps) to 4.1 min (24 atoms, 144 k-points, spin-polarised, 10 steps) on 16 vCPUs, summing to 8.4 min.", "r²SCAN single point (12 atoms, 270 k-points, light settings): 20 s on 4 vCPUs (AMD EPYC).", "r²SCAN single point, 19 runs (spin-polarised): from 12 s (12 atoms, 270 k-points, light settings) to 3.9 min (48 atoms, 80 k-points, light settings) on 16 vCPUs, summing to 13 min.", "r²SCAN relaxation, with its SCF unconverged (12 atoms, 270 k-points, spin-polarised): 2.2 min on 16 vCPUs (AMD EPYC).", "r²SCAN relaxation (12 atoms, 270 k-points, spin-polarised, 4 steps): 9.8 min on 16 vCPUs (AMD EPYC).", "r²SCAN single point with band energies (12 atoms, 540 k-points, bands at 393 k-points, spin-polarised): 47 s on 16 vCPUs (AMD EPYC).", "Together these used 9.6 vCPU-hours."]}}